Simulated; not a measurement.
{"formula": "Zr2Mo3Ge4", "space_group": "P2_1/c", "property": "electric field gradients and quadrupole couplings", "method": {"name": "r²SCAN", "program": "dft", "known_error": "In our tests on 74 crystals, 83 quadrupole couplings of various elements lay typically 10% from the measured ones, and within 25% four times in five, though small ones can be far off."}, "notes": ["The gradients are for atoms at rest. Vzz is the tensor's principal value of largest size. A coupling is the size of eQVzz/h, for the isotope's tabulated quadrupole moment Q (Stone, IAEA, INDC(NDS)-0833, 2021). A site's number counts its element's sites in the structure's order."], "caution": "Some of these results are doubtful; see the notes after them.", "values": {"sites": {"Zr": {"Vzz_1e21_V_per_m2": -1.72, "asymmetry": 0.33, "isotope": "91Zr", "quadrupole_coupling_size_MHz": 7.32, "highest_NQR_line_MHz": 2.15}, "Mo1": {"Vzz_1e21_V_per_m2": -1.5, "asymmetry": 0.98, "isotope": "95Mo", "quadrupole_coupling_size_MHz": 0.797, "highest_NQR_line_MHz": 0.212}, "Mo2": {"Vzz_1e21_V_per_m2": 4.93, "asymmetry": 0.57, "isotope": "95Mo", "quadrupole_coupling_size_MHz": 2.62, "highest_NQR_line_MHz": 0.745}, "Ge1": {"Vzz_1e21_V_per_m2": 6.25, "asymmetry": 0.71, "Vzz_axis": "towards a neighbouring Ge", "isotope": "73Ge", "quadrupole_coupling_size_MHz": 29.6, "highest_NQR_line_MHz": 4.73}, "Ge2": {"Vzz_1e21_V_per_m2": -7.43, "asymmetry": 0.78, "Vzz_axis": "at 41° to its shortest bond (to Mo)", "isotope": "73Ge", "quadrupole_coupling_size_MHz": 35.2, "highest_NQR_line_MHz": 5.58}}}, "structure": {"cell": {"a": 6.841, "b": 6.874, "c": 6.756, "beta": 109.79}, "sites": [["Zr", "4e", 0.308, 0.1691, 0.4437], ["Mo", "2a", 0, 0, 0], ["Mo", "4e", 0.2565, 0.6569, 0.2507], ["Ge", "4e", 0.0022, 0.6375, 0.8654], ["Ge", "4e", 0.4124, 0.5447, 0.6471]], "relaxed_in": "r²SCAN", "starting_structure": "a calculated one from the Alexandria database"}, "ground_state": {"method": "r²SCAN", "program": "dft", "energy_above_hull_meV_per_atom": 0, "magnetic_order": "none"}, "notes_on_the_results": {"notes": ["By Löwdin's projections, Ge1's p orbital along the axis of Vzz holds 0.90 electrons, and the two across it 1.03 each on average; Ge2's p orbital along the axis of Vzz holds 1.05 electrons, and the two across it 0.97 each on average. These counts move charge from anions to cations, so they compare only between sites with like neighbours, and to about 0.03 electron. In our tests an imbalance of under 0.2 electron followed the gradient poorly.", "At Zr, Mo1 and Mo2, a coarser mesh of k-points may change the gradient by up to a quarter, or by 0.04 × 10²¹ V/m² where it is small.", "Where the asymmetry is near 1, Vzz's sign and axis say little."]}, "run_times": {"this_property": ["r²SCAN single point with electric field gradients, 2 runs (18 atoms): 22 s (336 k-points) and 41 s (640 k-points) on 16 vCPUs (AMD EPYC).", "r²SCAN single point (18 atoms, 336 k-points): 31 s on 16 vCPUs (AMD EPYC).", "Together these used 25 vCPU-minutes."]}}